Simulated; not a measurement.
{"formula": "SmNiIn", "space_group": "P-62m", "property": "a calculation that gave no result", "of": {"calculation": "the vibrations' shifts with pressure"}, "method": {"name": "the vibrations' shifts with pressure, for the crystal as relaxed in r²SCAN", "program": "our DFT code"}, "notes": ["The remaining notes are on the crystal's structure and ground state.", "Sm is calculated as trivalent, with its 4f electrons held in the core, so their moment and levels are left out. Its PAW file is pslibrary's, regenerated with an added f projector that was set by agreement with VASP."], "caution": "Some of these results are doubtful; see the notes after them.", "structure": {"cell": {"a": 7.445, "c": 3.89}, "sites": [["Sm", "3f", 0.4142, 0, 0], ["Ni", "1a", 0, 0, 0], ["Ni", "2d", "1/3", "2/3", 0.5], ["In", "3g", 0.7519, 0, 0.5]], "relaxed_in": "r²SCAN", "starting_structure": "a calculated one from the Materials Project"}, "ground_state": {"method": "r²SCAN", "program": "our DFT code", "energy_above_hull_meV_per_atom": 3, "magnetic_order_without_4f_moments": "none"}, "notes_on_the_results": {"notes": ["No shifts with pressure are given, since the cell's shape doesn't follow smoothly.", "The remaining notes are on the crystal's structure and ground state.", "Learned potentials relaxed some other structures of this formula and put them higher, and DFT didn't calculate them, so one may still be lower."]}, "run_times": {"this_calculation": ["Our DFT code, r²SCAN relaxation in a fixed cell, 7 runs (9 atoms, 637 k-points): from 10 s (1 step) to 35 s (3 steps) on 16 vCPUs, summing to 2.7 min."]}}